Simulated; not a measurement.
{"material": "amorphous Hf₀.₉P₀.₁O₂.₀₅ on GaN", "family": "amorphous insulators on GaN and silicon carbide", "design": {"channel": "GaN", "host": "Hf", "guest": "P", "share": 0.1, "nitrogen": 0}, "what": "one periodic stack of amorphous Hf₀.₉P₀.₁O₂.₀₅ and GaN(0001), with two interfaces", "formula": "Ga120Hf32H18N120O83P4", "method": "Quenched from the melt with the learned potential PET-MAD, and partly relaxed in r²SCAN with the channel's inner planes held. The barriers use this stack's line-up, HSE06 edges for the channel, and dielectric-dependent PBE0 edges for the vibrating glass. The channel is two mirrored halves, whose backs are capped with hydrogen and face each other across a gap.", "check_against_measurements": {"summary": "Barriers for holes were compared with 18 photoemission values from three groups, mostly of simple oxides on GaN. A change of insulator within one group's values was 0.63 eV off, against 1.03 eV for predicting no change, but among the metal oxides alone it was hardly better than predicting no change. Barriers for electrons failed the same check (1.6 eV off, no better than no change), and oxynitrides, the interface's own dipole and the other properties are unchecked.", "properties": {"barrier for holes": {"bar": "missed, with an error in a change of 0.63 eV, where 0.5 was allowed and predicting no change gives 1.03", "least_change_taken_as_resolved": "0.65 eV"}}, "failed": {"barrier for electrons": "an error in a change of 1.63 eV, against a bar of 0.50 and 1.60 for predicting no change"}}, "known_limit": "Against 12 measured cases on GaN and SiC, ten of this method's conduction edges were within about 0.8 eV, as often high as low. MgO's was about 3 eV too low, and that of an oxide of Al and Ti 1.5 eV too high. So a change in the barrier for electrons between insulators was no better than predicting none.", "caveats": ["By our own rule, a cell is partly crystallised if its cations' strongest Bragg peak is over half a perfect crystal's. Glassy ones have 0.15 to 0.4 of it, and some lie between.", "The hybrid's gaps of these glasses can miss those of real films by about 2 eV either way. Silica's is 9.9 eV against a measured 8.9 (Afanas'ev and Stesmans, 2000), and MgO's barriers on GaN are 2.3 eV for holes and 0.1 for electrons, against a measured 1.2 and 2.8 (Supardan and colleagues, 2019)."], "against_photoemission": "This very pair wasn't compared. In the check's HfO₂ on GaN, the barrier for holes is 0.31 eV above the median of 2 series of measurements (whose values span 1.3 eV). This design may miss by another amount.", "quench_ps": 13.8, "partly_crystallised": false, "strongest_bragg_peak_of_the_cations": 0.314, "barriers_ev": {"electrons": 1.962, "holes": 1.278}, "r2scan_gap_at_one_k_point_ev": 2.335, "largest_force_left_ev_angstrom": 0.065, "structure_from_learned_potential": {"lattice_angstrom": [[9.567, 5.524, 0.0], [-9.567, 5.524, 0.0], [0.0, 0.0, 46.571]], "sites_fractional": [["Ga", 1.0, 0.4991, 0.6022], ["Ga", 0.1633, 0.8286, 0.602], ["Ga", 0.9992, 0.9966, 0.6029], ["Ga", 0.1648, 0.3304, 0.6022], ["Ga", 0.3342, 0.6646, 0.6031], ["Ga", 0.332, 0.1631, 0.6019], ["Ga", 0.4967, 0.4915, 0.6009], ["Ga", 0.6659, 0.8291, 0.6007], ["Ga", 0.5034, 0.003, 0.6044], ["Ga", 0.6694, 0.3337, 0.6022], ["Ga", 0.8309, 0.6621, 0.6017], ["Ga", 0.8308, 0.1605, 0.6029], ["N", 0.1689, 0.6654, 0.5886], ["N", 0.334, 0.9962, 0.5898], ["N", 0.1655, 0.165, 0.5886], ["N", 0.3308, 0.4966, 0.5884], ["N", 0.4986, 0.8339, 0.5894], ["N", 0.4996, 0.3275, 0.588], ["N", 0.663, 0.6608, 0.5883], ["N", 0.8332, 0.9958, 0.5884], ["N", 0.6679, 0.1649, 0.5888], ["N", 0.8347, 0.4976, 0.5878], ["N", 0.998, 0.8315, 0.5882], ["N", 0.9972, 0.3294, 0.5894], ["Ga", 0.1672, 0.6666, 0.5468], ["Ga", 0.3339, 0.9994, 0.5473], ["Ga", 0.1664, 0.1664, 0.5468], ["Ga", 0.3328, 0.4997, 0.5467], ["Ga", 0.4992, 0.8337, 0.5472], ["Ga", 0.5001, 0.3324, 0.5465], ["Ga", 0.6665, 0.6659, 0.5465], ["Ga", 0.8339, 0.9998, 0.5467], ["Ga", 0.6668, 0.1662, 0.547], ["Ga", 0.8336, 0.4995, 0.5465], ["Ga", 0.9997, 0.8334, 0.5467], ["Ga", 0.9995, 0.3328, 0.5471], ["N", 0.0, 0.5, 0.533], ["N", 0.1667, 0.8333, 0.533], ["N", 0.0, 0.0, 0.533], ["N", 0.1667, 0.3333, 0.533], ["N", 0.3333, 0.6667, 0.533], ["N", 0.3333, 0.1667, 0.533], ["N", 0.5, 0.5, 0.533], ["N", 0.6667, 0.8333, 0.533], ["N", 0.5, 0.0, 0.533], ["N", 0.6667, 0.3333, 0.533], ["N", 0.8333, 0.6667, 0.533], ["N", 0.8333, 0.1667, 0.533], ["Ga", 0.0, 0.5, 0.4909], ["Ga", 0.1667, 0.8333, 0.4909], ["Ga", 0.0, 0.0, 0.4909], ["Ga", 0.1667, 0.3333, 0.4909], ["Ga", 0.3333, 0.6667, 0.4909], ["Ga", 0.3333, 0.1667, 0.4909], ["Ga", 0.5, 0.5, 0.4909], ["Ga", 0.6667, 0.8333, 0.4909], ["Ga", 0.5, 0.0, 0.4909], ["Ga", 0.6667, 0.3333, 0.4909], ["Ga", 0.8333, 0.6667, 0.4909], ["Ga", 0.8333, 0.1667, 0.4909], ["N", 0.1667, 0.6667, 0.4772], ["N", 0.3333, 1.0, 0.4772], ["N", 0.1667, 0.1667, 0.4772], ["N", 0.3333, 0.5, 0.4772], ["N", 0.5, 0.8333, 0.4772], ["N", 0.5, 0.3333, 0.4772], ["N", 0.6667, 0.6667, 0.4772], ["N", 0.8333, 1.0, 0.4772], ["N", 0.6667, 0.1667, 0.4772], ["N", 0.8333, 0.5, 0.4772], ["N", 0.0, 0.8333, 0.4772], ["N", 1.0, 0.3333, 0.4772], ["Ga", 0.1667, 0.6667, 0.4352], ["Ga", 0.3333, 1.0, 0.4352], ["Ga", 0.1667, 0.1667, 0.4352], ["Ga", 0.3333, 0.5, 0.4352], ["Ga", 0.5, 0.8333, 0.4352], ["Ga", 0.5, 0.3333, 0.4352], ["Ga", 0.6667, 0.6667, 0.4352], ["Ga", 0.8333, 1.0, 0.4352], ["Ga", 0.6667, 0.1667, 0.4352], ["Ga", 0.8333, 0.5, 0.4352], ["Ga", 0.0, 0.8333, 0.4352], ["Ga", 1.0, 0.3333, 0.4352], ["N", 0.0, 0.5, 0.4214], ["N", 0.1667, 0.8333, 0.4214], ["N", 0.0, 0.0, 0.4214], ["N", 0.1667, 0.3333, 0.4214], ["N", 0.3333, 0.6667, 0.4214], ["N", 0.3333, 0.1667, 0.4214], ["N", 0.5, 0.5, 0.4214], ["N", 0.6667, 0.8333, 0.4214], ["N", 0.5, 0.0, 0.4214], ["N", 0.6667, 0.3333, 0.4214], ["N", 0.8333, 0.6667, 0.4214], ["N", 0.8333, 0.1667, 0.4214], ["Ga", 0.0, 0.5, 0.3794], ["Ga", 0.1667, 0.8333, 0.3794], ["Ga", 0.0, 0.0, 0.3794], ["Ga", 0.1667, 0.3333, 0.3794], ["Ga", 0.3333, 0.6667, 0.3794], ["Ga", 0.3333, 0.1667, 0.3794], ["Ga", 0.5, 0.5, 0.3794], ["Ga", 0.6667, 0.8333, 0.3794], ["Ga", 0.5, 0.0, 0.3794], ["Ga", 0.6667, 0.3333, 0.3794], ["Ga", 0.8333, 0.6667, 0.3794], ["Ga", 0.8333, 0.1667, 0.3794], ["N", 0.1667, 0.6667, 0.3657], ["N", 0.3333, 1.0, 0.3657], ["N", 0.1667, 0.1667, 0.3657], ["N", 0.3333, 0.5, 0.3657], ["N", 0.5, 0.8333, 0.3657], ["N", 0.5, 0.3333, 0.3657], ["N", 0.6667, 0.6667, 0.3657], ["N", 0.8333, 1.0, 0.3657], ["N", 0.6667, 0.1667, 0.3657], ["N", 0.8333, 0.5, 0.3657], ["N", 0.0, 0.8333, 0.3657], ["N", 1.0, 0.3333, 0.3657], ["H", 0.3333, 1.0, 0.3438], ["H", 0.1667, 0.1667, 0.3438], ["H", 0.3333, 0.5, 0.3438], ["H", 0.5, 0.8333, 0.3438], ["H", 0.6667, 0.6667, 0.3438], ["H", 0.6667, 0.1667, 0.3438], ["H", 0.8333, 0.5, 0.3438], ["H", 0.0, 0.8333, 0.3438], ["H", 1.0, 0.3333, 0.3438], ["Ga", 0.0022, 0.5014, 1.0], ["Ga", 0.1731, 0.8355, 0.0004], ["Ga", 0.0041, 0.0063, 0.999], ["Ga", 0.1709, 0.3373, 0.0013], ["Ga", 0.3344, 0.6662, 0.0012], ["Ga", 0.3334, 0.1703, 0.9992], ["Ga", 0.5076, 0.501, 0.0004], ["Ga", 0.6722, 0.8334, 0.0002], ["Ga", 0.5046, 0.9995, 0.0008], ["Ga", 0.6679, 0.3275, 0.9996], ["Ga", 0.8377, 0.666, 0.0026], ["Ga", 0.8364, 0.1679, 0.0], ["N", 0.1677, 0.6676, 0.0145], ["N", 0.3373, 0.0041, 0.0126], ["N", 0.1703, 0.1706, 0.0144], ["N", 0.3405, 0.5023, 0.0136], ["N", 0.5031, 0.8318, 0.0137], ["N", 0.5026, 0.332, 0.0135], ["N", 0.6713, 0.6664, 0.0149], ["N", 0.8367, 0.0017, 0.0136], ["N", 0.6682, 0.1642, 0.0147], ["N", 0.8337, 0.4956, 0.0136], ["N", 0.0059, 0.8379, 0.0129], ["N", 0.003, 0.3362, 0.0137], ["Ga", 0.1665, 0.6666, 0.0561], ["Ga", 0.3342, 0.0012, 0.0554], ["Ga", 0.1673, 0.167, 0.0559], ["Ga", 0.3347, 0.5003, 0.0558], ["Ga", 0.5008, 0.8332, 0.0557], ["Ga", 0.5003, 0.3329, 0.0555], ["Ga", 0.6668, 0.6666, 0.0563], ["Ga", 0.834, 0.0004, 0.0555], ["Ga", 0.6671, 0.1666, 0.056], ["Ga", 0.8331, 0.4985, 0.0558], ["Ga", 0.0013, 0.8349, 0.0555], ["Ga", 0.0001, 0.3336, 0.0557], ["N", 0.0, 0.5, 0.0695], ["N", 0.1667, 0.8333, 0.0695], ["N", 0.0, 0.0, 0.0695], ["N", 0.1667, 0.3333, 0.0695], ["N", 0.3333, 0.6667, 0.0695], ["N", 0.3333, 0.1667, 0.0695], ["N", 0.5, 0.5, 0.0695], ["N", 0.6667, 0.8333, 0.0695], ["N", 0.5, 0.0, 0.0695], ["N", 0.6667, 0.3333, 0.0695], ["N", 0.8333, 0.6667, 0.0695], ["N", 0.8333, 0.1667, 0.0695], ["Ga", 0.0, 0.5, 0.1115], ["Ga", 0.1667, 0.8333, 0.1115], ["Ga", 0.0, 0.0, 0.1115], ["Ga", 0.1667, 0.3333, 0.1115], ["Ga", 0.3333, 0.6667, 0.1115], ["Ga", 0.3333, 0.1667, 0.1115], ["Ga", 0.5, 0.5, 0.1115], ["Ga", 0.6667, 0.8333, 0.1115], ["Ga", 0.5, 0.0, 0.1115], ["Ga", 0.6667, 0.3333, 0.1115], ["Ga", 0.8333, 0.6667, 0.1115], ["Ga", 0.8333, 0.1667, 0.1115], ["N", 0.1667, 0.6667, 0.1253], ["N", 0.3333, 1.0, 0.1253], ["N", 0.1667, 0.1667, 0.1253], ["N", 0.3333, 0.5, 0.1253], ["N", 0.5, 0.8333, 0.1253], ["N", 0.5, 0.3333, 0.1253], ["N", 0.6667, 0.6667, 0.1253], ["N", 0.8333, 1.0, 0.1253], ["N", 0.6667, 0.1667, 0.1253], ["N", 0.8333, 0.5, 0.1253], ["N", 0.0, 0.8333, 0.1253], ["N", 1.0, 0.3333, 0.1253], ["Ga", 0.1667, 0.6667, 0.1673], ["Ga", 0.3333, 1.0, 0.1673], ["Ga", 0.1667, 0.1667, 0.1673], ["Ga", 0.3333, 0.5, 0.1673], ["Ga", 0.5, 0.8333, 0.1673], ["Ga", 0.5, 0.3333, 0.1673], ["Ga", 0.6667, 0.6667, 0.1673], ["Ga", 0.8333, 1.0, 0.1673], ["Ga", 0.6667, 0.1667, 0.1673], ["Ga", 0.8333, 0.5, 0.1673], ["Ga", 0.0, 0.8333, 0.1673], ["Ga", 1.0, 0.3333, 0.1673], ["N", 0.0, 0.5, 0.181], ["N", 0.1667, 0.8333, 0.181], ["N", 0.0, 0.0, 0.181], ["N", 0.1667, 0.3333, 0.181], ["N", 0.3333, 0.6667, 0.181], ["N", 0.3333, 0.1667, 0.181], ["N", 0.5, 0.5, 0.181], ["N", 0.6667, 0.8333, 0.181], ["N", 0.5, 0.0, 0.181], ["N", 0.6667, 0.3333, 0.181], ["N", 0.8333, 0.6667, 0.181], ["N", 0.8333, 0.1667, 0.181], ["Ga", 0.0, 0.5, 0.2231], ["Ga", 0.1667, 0.8333, 0.2231], ["Ga", 0.0, 0.0, 0.2231], ["Ga", 0.1667, 0.3333, 0.2231], ["Ga", 0.3333, 0.6667, 0.2231], ["Ga", 0.3333, 0.1667, 0.2231], ["Ga", 0.5, 0.5, 0.2231], ["Ga", 0.6667, 0.8333, 0.2231], ["Ga", 0.5, 0.0, 0.2231], ["Ga", 0.6667, 0.3333, 0.2231], ["Ga", 0.8333, 0.6667, 0.2231], ["Ga", 0.8333, 0.1667, 0.2231], ["N", 0.1667, 0.6667, 0.2368], ["N", 0.3333, 1.0, 0.2368], ["N", 0.1667, 0.1667, 0.2368], ["N", 0.3333, 0.5, 0.2368], ["N", 0.5, 0.8333, 0.2368], ["N", 0.5, 0.3333, 0.2368], ["N", 0.6667, 0.6667, 0.2368], ["N", 0.8333, 1.0, 0.2368], ["N", 0.6667, 0.1667, 0.2368], ["N", 0.8333, 0.5, 0.2368], ["N", 0.0, 0.8333, 0.2368], ["N", 1.0, 0.3333, 0.2368], ["H", 0.3333, 1.0, 0.2587], ["H", 0.1667, 0.1667, 0.2587], ["H", 0.3333, 0.5, 0.2587], ["H", 0.5, 0.8333, 0.2587], ["H", 0.6667, 0.6667, 0.2587], ["H", 0.6667, 0.1667, 0.2587], ["H", 0.8333, 0.5, 0.2587], ["H", 0.0, 0.8333, 0.2587], ["H", 1.0, 0.3333, 0.2587], ["O", 0.6643, 0.6274, 0.69], ["Hf", 0.7757, 0.0434, 0.7384], ["Hf", 0.7011, 0.4229, 0.8716], ["O", 0.6076, 0.7098, 0.9066], ["Hf", 0.5159, 0.6413, 0.6662], ["O", 0.3564, 0.7931, 0.7261], ["O", 0.785, 0.3083, 0.8923], ["O", 0.5478, 0.5018, 0.9609], ["O", 0.6039, 0.9998, 0.8571], ["O", 0.1377, 0.3364, 0.7883], ["O", 0.3156, 0.1517, 0.6415], ["Hf", 0.4106, 0.7042, 0.7626], ["O", 0.0063, 0.4594, 0.7994], ["O", 0.8521, 0.902, 0.8745], ["P", 0.7221, 0.5877, 0.7157], ["Hf", 0.4494, 0.0243, 0.8789], ["Hf", 0.462, 0.2428, 0.8235], ["O", 0.5464, 0.0218, 0.7017], ["O", 0.16, 0.1543, 0.6872], ["P", 0.9779, 0.9123, 0.8903], ["O", 0.603, 0.4558, 0.7296], ["O", 0.6879, 0.808, 0.9621], ["O", 0.6417, 0.288, 0.9604], ["O", 0.2827, 0.8955, 0.9044], ["O", 0.3121, 0.4612, 0.8524], ["Hf", 0.1596, 0.98, 0.6685], ["O", 0.3362, 0.4853, 0.6863], ["O", 0.1888, 0.8285, 0.9594], ["O", 0.5111, 0.1585, 0.9154], ["O", 0.5058, 0.2575, 0.7785], ["O", 0.3615, 0.3586, 0.912], ["P", 0.0805, 0.4263, 0.7755], ["O", 0.646, 0.8153, 0.6404], ["Hf", 0.6119, 0.4672, 0.7727], ["O", 0.8006, 0.4843, 0.7711], ["O", 0.3203, 0.8412, 0.852], ["O", 0.8844, 0.9946, 0.763], ["O", 0.2592, 0.1752, 0.8306], ["O", 0.0146, 0.0138, 0.6427], ["O", 0.7364, 0.6408, 0.8027], ["Hf", 0.6698, 0.1339, 0.9349], ["O", 0.5826, 0.5266, 0.8606], ["P", 0.392, 0.935, 0.7141], ["Hf", 0.6995, 0.6688, 0.9393], ["Hf", 0.9247, 0.417, 0.7148], ["O", 0.976, 0.3458, 0.7507], ["O", 0.0619, 0.8763, 0.8694], ["O", 0.7939, 0.0743, 0.9058], ["O", 0.5364, 0.6154, 0.7695], ["Hf", 0.1631, 0.2012, 0.9361], ["O", 0.0607, 0.7166, 0.8202], ["O", 0.6533, 0.8316, 0.8094], ["O", 0.8289, 0.6437, 0.6401], ["Hf", 0.6627, 0.8865, 0.8833], ["O", 0.8353, 0.553, 0.7043], ["O", 0.8193, 0.1788, 0.9616], ["O", 0.0057, 0.8281, 0.6881], ["Hf", 0.5154, 0.0848, 0.7725], ["O", 0.08, 0.3231, 0.9108], ["O", 0.7839, 0.7001, 0.7393], ["O", 0.0219, 0.3314, 0.691], ["O", 0.2996, 0.9371, 0.69], ["Hf", 0.9711, 0.6623, 0.666], ["O", 0.4597, 0.4188, 0.8073], ["Hf", 0.4751, 0.8587, 0.8246], ["Hf", 0.6494, 0.9615, 0.6679], ["O", 0.3397, 0.6425, 0.6429], ["O", 0.5357, 0.0297, 0.645], ["O", 0.0068, 0.2342, 0.8485], ["O", 0.1512, 0.3264, 0.6433], ["O", 0.5356, 0.9348, 0.9089], ["O", 0.0174, 0.5285, 0.9595], ["O", 0.3855, 0.6575, 0.8072], ["Hf", 0.17, 0.5054, 0.6674], ["O", 0.4385, 0.8768, 0.7819], ["O", 0.9223, 0.7968, 0.9146], ["O", 0.1768, 0.3611, 0.9613], ["O", 0.6712, 0.3297, 0.641], ["O", 0.327, 0.2022, 0.959], ["O", 0.6674, 0.4845, 0.9122], ["Hf", 0.3403, 0.313, 0.6689], ["O", 0.7027, 0.143, 0.7604], ["O", 0.624, 0.8554, 0.7479], ["O", 0.8541, 0.6589, 0.9625], ["O", 0.3284, 0.6249, 0.9095], ["Hf", 0.1066, 0.7291, 0.8603], ["O", 0.4656, 0.2709, 0.6895], ["Hf", 0.5862, 0.2092, 0.6728], ["O", 0.3872, 0.0265, 0.7387], ["Hf", 0.1596, 0.5031, 0.9343], ["O", 0.8222, 0.0398, 0.6955], ["O", 0.4762, 0.0656, 0.816], ["O", 0.5388, 0.7931, 0.69], ["Hf", 0.0208, 0.6973, 0.9381], ["O", 0.0828, 0.6177, 0.907], ["Hf", 0.4323, 0.5364, 0.8871], ["Hf", 0.3635, 0.826, 0.934], ["O", 0.2011, 0.5563, 0.761], ["O", 0.8996, 0.5584, 0.8592], ["O", 0.3088, 0.6606, 0.9617], ["Hf", 0.9192, 0.243, 0.8844], ["O", 0.1349, 0.8212, 0.6413], ["O", 0.0798, 0.5852, 0.6943], ["O", 0.5164, 0.731, 0.8572], ["O", 0.5069, 0.223, 0.8649], ["Hf", 0.5085, 0.322, 0.9348], ["Hf", 0.1866, 0.302, 0.8284], ["Hf", 0.5395, 0.6146, 0.823], ["O", 0.5076, 0.9809, 0.9606], ["Hf", 0.7417, 0.8, 0.774], ["O", 0.4727, 0.4665, 0.6403], ["Hf", 0.9899, 0.1556, 0.6682], ["Hf", 0.8786, 0.5432, 0.8102], ["O", 0.8268, 0.1244, 0.6423], ["O", 0.6891, 0.3877, 0.8272], ["O", 0.7534, 0.2753, 0.6978], ["O", 0.0279, 0.5224, 0.6414], ["O", 0.0357, 0.0535, 0.9611], ["O", 0.0736, 0.0582, 0.9021]]}, "structure_after_r2scan": {"lattice_angstrom": [[9.567, 5.524, 0.0], [-9.567, 5.524, 0.0], [0.0, 0.0, 46.571]], "sites_fractional": [["Ga", 0.9991, 0.4996, 0.602], ["Ga", 0.1622, 0.829, 0.602], ["Ga", 0.9984, 0.9972, 0.6029], ["Ga", 0.1638, 0.3311, 0.6023], ["Ga", 0.333, 0.6647, 0.6028], ["Ga", 0.3317, 0.1641, 0.602], ["Ga", 0.496, 0.4921, 0.601], ["Ga", 0.6653, 0.8294, 0.6005], ["Ga", 0.5023, 0.0028, 0.6041], ["Ga", 0.668, 0.3332, 0.6024], ["Ga", 0.8302, 0.6624, 0.6019], ["Ga", 0.8304, 0.1611, 0.6026], ["N", 0.1679, 0.666, 0.5886], ["N", 0.333, 0.9967, 0.5898], ["N", 0.165, 0.1656, 0.5887], ["N", 0.3301, 0.4969, 0.5884], ["N", 0.4981, 0.8341, 0.5893], ["N", 0.4989, 0.3282, 0.588], ["N", 0.6624, 0.6611, 0.5883], ["N", 0.8326, 0.9962, 0.5883], ["N", 0.6671, 0.165, 0.5888], ["N", 0.8334, 0.4975, 0.588], ["N", 0.9972, 0.8319, 0.5883], ["N", 0.9967, 0.33, 0.5893], ["Ga", 0.1671, 0.6668, 0.5468], ["Ga", 0.3338, 0.9995, 0.5473], ["Ga", 0.1664, 0.1667, 0.5469], ["Ga", 0.3326, 0.4996, 0.5467], ["Ga", 0.4991, 0.8338, 0.5471], ["Ga", 0.5001, 0.3325, 0.5465], ["Ga", 0.6664, 0.6658, 0.5465], ["Ga", 0.8339, 0.9999, 0.5467], ["Ga", 0.6667, 0.1664, 0.5471], ["Ga", 0.8333, 0.4995, 0.5466], ["Ga", 0.9995, 0.8334, 0.5468], ["Ga", 0.9994, 0.3329, 0.5471], ["N", 0.0, 0.5, 0.533], ["N", 0.1667, 0.8333, 0.533], ["N", 0.0, 0.0, 0.533], ["N", 0.1667, 0.3333, 0.533], ["N", 0.3333, 0.6667, 0.533], ["N", 0.3333, 0.1667, 0.533], ["N", 0.5, 0.5, 0.533], ["N", 0.6667, 0.8333, 0.533], ["N", 0.5, 0.0, 0.533], ["N", 0.6667, 0.3333, 0.533], ["N", 0.8333, 0.6667, 0.533], ["N", 0.8333, 0.1667, 0.533], ["Ga", 0.0, 0.5, 0.4909], ["Ga", 0.1667, 0.8333, 0.4909], ["Ga", 0.0, 0.0, 0.4909], ["Ga", 0.1667, 0.3333, 0.4909], ["Ga", 0.3333, 0.6667, 0.4909], ["Ga", 0.3333, 0.1667, 0.4909], ["Ga", 0.5, 0.5, 0.4909], ["Ga", 0.6667, 0.8333, 0.4909], ["Ga", 0.5, 0.0, 0.4909], ["Ga", 0.6667, 0.3333, 0.4909], ["Ga", 0.8333, 0.6667, 0.4909], ["Ga", 0.8333, 0.1667, 0.4909], ["N", 0.1667, 0.6667, 0.4772], ["N", 0.3333, 1.0, 0.4772], ["N", 0.1667, 0.1667, 0.4772], ["N", 0.3333, 0.5, 0.4772], ["N", 0.5, 0.8333, 0.4772], ["N", 0.5, 0.3333, 0.4772], ["N", 0.6667, 0.6667, 0.4772], ["N", 0.8333, 1.0, 0.4772], ["N", 0.6667, 0.1667, 0.4772], ["N", 0.8333, 0.5, 0.4772], ["N", 0.0, 0.8333, 0.4772], ["N", 1.0, 0.3333, 0.4772], ["Ga", 0.1667, 0.6667, 0.4352], ["Ga", 0.3333, 1.0, 0.4352], ["Ga", 0.1667, 0.1667, 0.4352], ["Ga", 0.3333, 0.5, 0.4352], ["Ga", 0.5, 0.8333, 0.4352], ["Ga", 0.5, 0.3333, 0.4352], ["Ga", 0.6667, 0.6667, 0.4352], ["Ga", 0.8333, 1.0, 0.4352], ["Ga", 0.6667, 0.1667, 0.4352], ["Ga", 0.8333, 0.5, 0.4352], ["Ga", 0.0, 0.8333, 0.4352], ["Ga", 1.0, 0.3333, 0.4352], ["N", 0.0, 0.5, 0.4214], ["N", 0.1667, 0.8333, 0.4214], ["N", 0.0, 0.0, 0.4214], ["N", 0.1667, 0.3333, 0.4214], ["N", 0.3333, 0.6667, 0.4214], ["N", 0.3333, 0.1667, 0.4214], ["N", 0.5, 0.5, 0.4214], ["N", 0.6667, 0.8333, 0.4214], ["N", 0.5, 0.0, 0.4214], ["N", 0.6667, 0.3333, 0.4214], ["N", 0.8333, 0.6667, 0.4214], ["N", 0.8333, 0.1667, 0.4214], ["Ga", 0.0, 0.5, 0.3794], ["Ga", 0.1667, 0.8333, 0.3794], ["Ga", 0.0, 0.0, 0.3794], ["Ga", 0.1667, 0.3333, 0.3794], ["Ga", 0.3333, 0.6667, 0.3794], ["Ga", 0.3333, 0.1667, 0.3794], ["Ga", 0.5, 0.5, 0.3794], ["Ga", 0.6667, 0.8333, 0.3794], ["Ga", 0.5, 0.0, 0.3794], ["Ga", 0.6667, 0.3333, 0.3794], ["Ga", 0.8333, 0.6667, 0.3794], ["Ga", 0.8333, 0.1667, 0.3794], ["N", 0.1667, 0.6667, 0.3657], ["N", 0.3333, 1.0, 0.3657], ["N", 0.1667, 0.1667, 0.3657], ["N", 0.3333, 0.5, 0.3657], ["N", 0.5, 0.8333, 0.3657], ["N", 0.5, 0.3333, 0.3657], ["N", 0.6667, 0.6667, 0.3657], ["N", 0.8333, 1.0, 0.3657], ["N", 0.6667, 0.1667, 0.3657], ["N", 0.8333, 0.5, 0.3657], ["N", 0.0, 0.8333, 0.3657], ["N", 1.0, 0.3333, 0.3657], ["H", 0.3333, 1.0, 0.3438], ["H", 0.1667, 0.1667, 0.3438], ["H", 0.3333, 0.5, 0.3438], ["H", 0.5, 0.8333, 0.3438], ["H", 0.6667, 0.6667, 0.3438], ["H", 0.6667, 0.1667, 0.3438], ["H", 0.8333, 0.5, 0.3438], ["H", 0.0, 0.8333, 0.3438], ["H", 1.0, 0.3333, 0.3438], ["Ga", 0.0006, 0.5039, 0.0002], ["Ga", 0.1711, 0.8369, 0.0006], ["Ga", 0.0023, 0.0083, 0.9989], ["Ga", 0.1689, 0.3392, 0.0012], ["Ga", 0.3328, 0.6686, 0.0012], ["Ga", 0.3311, 0.1723, 0.9992], ["Ga", 0.5058, 0.5034, 0.0004], ["Ga", 0.6704, 0.8358, 0.0002], ["Ga", 0.5031, 0.0021, 0.0005], ["Ga", 0.666, 0.3299, 0.9993], ["Ga", 0.8354, 0.6677, 0.0024], ["Ga", 0.834, 0.1699, 0.9993], ["N", 0.1664, 0.6696, 0.0148], ["N", 0.3356, 0.006, 0.0126], ["N", 0.1686, 0.1727, 0.0145], ["N", 0.3389, 0.5044, 0.0137], ["N", 0.5016, 0.8344, 0.0137], ["N", 0.5009, 0.334, 0.0134], ["N", 0.6698, 0.6686, 0.0149], ["N", 0.8353, 0.0042, 0.0135], ["N", 0.6668, 0.1668, 0.0145], ["N", 0.8319, 0.4977, 0.0137], ["N", 0.004, 0.8395, 0.0129], ["N", 0.0009, 0.3377, 0.0135], ["Ga", 0.1663, 0.6668, 0.0562], ["Ga", 0.334, 0.0014, 0.0553], ["Ga", 0.167, 0.1673, 0.0558], ["Ga", 0.3344, 0.5005, 0.0557], ["Ga", 0.5006, 0.8336, 0.0556], ["Ga", 0.5002, 0.3332, 0.0553], ["Ga", 0.6667, 0.6669, 0.0562], ["Ga", 0.8338, 0.0009, 0.0553], ["Ga", 0.6669, 0.1668, 0.0558], ["Ga", 0.8328, 0.4988, 0.0557], ["Ga", 0.001, 0.8351, 0.0554], ["Ga", 0.9996, 0.3336, 0.0555], ["N", 0.0, 0.5, 0.0695], ["N", 0.1667, 0.8333, 0.0695], ["N", 0.0, 0.0, 0.0695], ["N", 0.1667, 0.3333, 0.0695], ["N", 0.3333, 0.6667, 0.0695], ["N", 0.3333, 0.1667, 0.0695], ["N", 0.5, 0.5, 0.0695], ["N", 0.6667, 0.8333, 0.0695], ["N", 0.5, 0.0, 0.0695], ["N", 0.6667, 0.3333, 0.0695], ["N", 0.8333, 0.6667, 0.0695], ["N", 0.8333, 0.1667, 0.0695], ["Ga", 0.0, 0.5, 0.1115], ["Ga", 0.1667, 0.8333, 0.1115], ["Ga", 0.0, 0.0, 0.1115], ["Ga", 0.1667, 0.3333, 0.1115], ["Ga", 0.3333, 0.6667, 0.1115], ["Ga", 0.3333, 0.1667, 0.1115], ["Ga", 0.5, 0.5, 0.1115], ["Ga", 0.6667, 0.8333, 0.1115], ["Ga", 0.5, 0.0, 0.1115], ["Ga", 0.6667, 0.3333, 0.1115], ["Ga", 0.8333, 0.6667, 0.1115], ["Ga", 0.8333, 0.1667, 0.1115], ["N", 0.1667, 0.6667, 0.1253], ["N", 0.3333, 1.0, 0.1253], ["N", 0.1667, 0.1667, 0.1253], ["N", 0.3333, 0.5, 0.1253], ["N", 0.5, 0.8333, 0.1253], ["N", 0.5, 0.3333, 0.1253], ["N", 0.6667, 0.6667, 0.1253], ["N", 0.8333, 1.0, 0.1253], ["N", 0.6667, 0.1667, 0.1253], ["N", 0.8333, 0.5, 0.1253], ["N", 0.0, 0.8333, 0.1253], ["N", 1.0, 0.3333, 0.1253], ["Ga", 0.1667, 0.6667, 0.1673], ["Ga", 0.3333, 1.0, 0.1673], ["Ga", 0.1667, 0.1667, 0.1673], ["Ga", 0.3333, 0.5, 0.1673], ["Ga", 0.5, 0.8333, 0.1673], ["Ga", 0.5, 0.3333, 0.1673], ["Ga", 0.6667, 0.6667, 0.1673], ["Ga", 0.8333, 1.0, 0.1673], ["Ga", 0.6667, 0.1667, 0.1673], ["Ga", 0.8333, 0.5, 0.1673], ["Ga", 0.0, 0.8333, 0.1673], ["Ga", 1.0, 0.3333, 0.1673], ["N", 0.0, 0.5, 0.181], ["N", 0.1667, 0.8333, 0.181], ["N", 0.0, 0.0, 0.181], ["N", 0.1667, 0.3333, 0.181], ["N", 0.3333, 0.6667, 0.181], ["N", 0.3333, 0.1667, 0.181], ["N", 0.5, 0.5, 0.181], ["N", 0.6667, 0.8333, 0.181], ["N", 0.5, 0.0, 0.181], ["N", 0.6667, 0.3333, 0.181], ["N", 0.8333, 0.6667, 0.181], ["N", 0.8333, 0.1667, 0.181], ["Ga", 0.0, 0.5, 0.2231], ["Ga", 0.1667, 0.8333, 0.2231], ["Ga", 0.0, 0.0, 0.2231], ["Ga", 0.1667, 0.3333, 0.2231], ["Ga", 0.3333, 0.6667, 0.2231], ["Ga", 0.3333, 0.1667, 0.2231], ["Ga", 0.5, 0.5, 0.2231], ["Ga", 0.6667, 0.8333, 0.2231], ["Ga", 0.5, 0.0, 0.2231], ["Ga", 0.6667, 0.3333, 0.2231], ["Ga", 0.8333, 0.6667, 0.2231], ["Ga", 0.8333, 0.1667, 0.2231], ["N", 0.1667, 0.6667, 0.2368], ["N", 0.3333, 1.0, 0.2368], ["N", 0.1667, 0.1667, 0.2368], ["N", 0.3333, 0.5, 0.2368], ["N", 0.5, 0.8333, 0.2368], ["N", 0.5, 0.3333, 0.2368], ["N", 0.6667, 0.6667, 0.2368], ["N", 0.8333, 1.0, 0.2368], ["N", 0.6667, 0.1667, 0.2368], ["N", 0.8333, 0.5, 0.2368], ["N", 0.0, 0.8333, 0.2368], ["N", 1.0, 0.3333, 0.2368], ["H", 0.3333, 1.0, 0.2587], ["H", 0.1667, 0.1667, 0.2587], ["H", 0.3333, 0.5, 0.2587], ["H", 0.5, 0.8333, 0.2587], ["H", 0.6667, 0.6667, 0.2587], ["H", 0.6667, 0.1667, 0.2587], ["H", 0.8333, 0.5, 0.2587], ["H", 0.0, 0.8333, 0.2587], ["H", 1.0, 0.3333, 0.2587], ["O", 0.6632, 0.633, 0.6899], ["Hf", 0.7499, 0.0445, 0.737], ["Hf", 0.6891, 0.4242, 0.8719], ["O", 0.6, 0.7155, 0.9068], ["Hf", 0.5133, 0.6432, 0.666], ["O", 0.3454, 0.7951, 0.7252], ["O", 0.7721, 0.3094, 0.8943], ["O", 0.5426, 0.5067, 0.961], ["O", 0.5901, 0.0011, 0.8568], ["O", 0.1233, 0.3417, 0.7887], ["O", 0.3177, 0.155, 0.6416], ["Hf", 0.3966, 0.7064, 0.7629], ["O", 0.9941, 0.468, 0.7993], ["O", 0.8419, 0.9029, 0.8745], ["P", 0.717, 0.5918, 0.716], ["Hf", 0.4382, 0.0265, 0.879], ["Hf", 0.4462, 0.2465, 0.8241], ["O", 0.5494, 0.0235, 0.7037], ["O", 0.1578, 0.156, 0.6868], ["P", 0.9684, 0.9154, 0.8904], ["O", 0.5942, 0.4617, 0.7297], ["O", 0.6831, 0.8118, 0.9621], ["O", 0.6382, 0.2949, 0.9601], ["O", 0.2756, 0.8997, 0.9054], ["O", 0.2999, 0.4667, 0.8537], ["Hf", 0.1573, 0.9824, 0.6682], ["O", 0.3336, 0.4877, 0.6861], ["O", 0.1839, 0.8308, 0.9598], ["O", 0.5009, 0.1622, 0.9155], ["O", 0.4858, 0.2596, 0.7791], ["O", 0.3526, 0.3603, 0.9123], ["P", 0.0662, 0.4308, 0.7757], ["O", 0.6451, 0.816, 0.6401], ["Hf", 0.5937, 0.4684, 0.7727], ["O", 0.7816, 0.4842, 0.7714], ["O", 0.3055, 0.8404, 0.8521], ["O", 0.8635, 0.0007, 0.7614], ["O", 0.2446, 0.1786, 0.8319], ["O", 0.0129, 0.015, 0.6426], ["O", 0.7211, 0.6433, 0.8026], ["Hf", 0.6655, 0.1427, 0.934], ["O", 0.5721, 0.5291, 0.8607], ["P", 0.3901, 0.9399, 0.7138], ["Hf", 0.6939, 0.6736, 0.939], ["Hf", 0.9185, 0.4181, 0.7141], ["O", 0.961, 0.349, 0.7511], ["O", 0.0527, 0.8786, 0.8698], ["O", 0.7881, 0.0796, 0.9046], ["O", 0.523, 0.6183, 0.7694], ["Hf", 0.1555, 0.2048, 0.936], ["O", 0.0411, 0.7248, 0.8196], ["O", 0.6391, 0.8355, 0.8089], ["O", 0.8276, 0.6447, 0.6402], ["Hf", 0.6531, 0.8904, 0.8831], ["O", 0.8296, 0.5554, 0.7051], ["O", 0.8122, 0.1792, 0.961], ["O", 0.0096, 0.8304, 0.6887], ["Hf", 0.4965, 0.0869, 0.7733], ["O", 0.0713, 0.3262, 0.9116], ["O", 0.7761, 0.7053, 0.7395], ["O", 0.018, 0.3328, 0.6911], ["O", 0.3132, 0.9539, 0.6879], ["Hf", 0.9706, 0.6646, 0.6662], ["O", 0.4397, 0.4217, 0.808], ["Hf", 0.461, 0.86, 0.8246], ["Hf", 0.648, 0.9621, 0.6671], ["O", 0.3361, 0.6435, 0.6425], ["O", 0.5328, 0.0282, 0.6447], ["O", 0.0005, 0.2449, 0.8488], ["O", 0.1478, 0.3276, 0.6433], ["O", 0.5292, 0.9416, 0.9087], ["O", 0.0134, 0.5342, 0.9602], ["O", 0.3717, 0.6588, 0.8074], ["Hf", 0.1672, 0.5064, 0.6674], ["O", 0.4234, 0.879, 0.7821], ["O", 0.9142, 0.8007, 0.9149], ["O", 0.1712, 0.3641, 0.9616], ["O", 0.6621, 0.3259, 0.6411], ["O", 0.321, 0.2062, 0.9595], ["O", 0.6565, 0.4889, 0.9119], ["Hf", 0.3377, 0.3152, 0.669], ["O", 0.682, 0.1423, 0.7614], ["O", 0.6054, 0.8541, 0.7475], ["O", 0.848, 0.6619, 0.9625], ["O", 0.322, 0.6288, 0.9098], ["Hf", 0.0921, 0.7299, 0.8588], ["O", 0.4656, 0.2783, 0.6897], ["Hf", 0.5759, 0.2055, 0.6727], ["O", 0.3778, 0.0283, 0.738], ["Hf", 0.154, 0.5076, 0.9347], ["O", 0.8171, 0.0406, 0.6953], ["O", 0.4576, 0.0681, 0.8167], ["O", 0.5328, 0.7951, 0.6892], ["Hf", 0.0154, 0.7019, 0.9383], ["O", 0.0756, 0.619, 0.908], ["Hf", 0.4238, 0.5399, 0.8876], ["Hf", 0.359, 0.8315, 0.9344], ["O", 0.1864, 0.5595, 0.7608], ["O", 0.8911, 0.5539, 0.8593], ["O", 0.3054, 0.6651, 0.962], ["Hf", 0.9129, 0.2516, 0.8847], ["O", 0.133, 0.8226, 0.6413], ["O", 0.0751, 0.5859, 0.694], ["O", 0.507, 0.7342, 0.8572], ["O", 0.4979, 0.2269, 0.8652], ["Hf", 0.5002, 0.3254, 0.9351], ["Hf", 0.1799, 0.3112, 0.8285], ["Hf", 0.5296, 0.6193, 0.8233], ["O", 0.5029, 0.9872, 0.9605], ["Hf", 0.7287, 0.8064, 0.7732], ["O", 0.4698, 0.4682, 0.6402], ["Hf", 0.9862, 0.1569, 0.6688], ["Hf", 0.8603, 0.5461, 0.8099], ["O", 0.8265, 0.1259, 0.642], ["O", 0.6732, 0.3926, 0.8273], ["O", 0.7476, 0.2749, 0.6972], ["O", 0.0255, 0.5234, 0.6412], ["O", 0.0311, 0.0559, 0.9611], ["O", 0.0634, 0.0617, 0.902]]}, "definitions": "The barrier for holes is the channel's valence edge less the insulator's, and that for electrons is the insulator's conduction edge less the channel's. By our own rule, the glass's valence edge passes over one filled level for every 20 anions, which in oxides usually puts it 0.2 to 0.7 eV under the highest, and with nitrogen can put it further. Its conduction edge passes over up to as many empty levels that are spread over fewer than ten atoms.", "run_times": ["r²SCAN and HSE06 on the channel's crystal (4 atoms): 11 s on 16 vCPUs (Intel Xeon).", "melt, quench and vibrations of the glass with PET-MAD, 6 runs (110 atoms): 2,249 to 2,726 s each on 4 vCPUs (AMD EPYC).", "r²SCAN relaxation of the glass in the DFT code, 6 runs (110 atoms): 255 to 842 s each on 16 vCPUs (AMD EPYC).", "levels of the glass in the DFT code, once with HSE06 and twice with dielectric-dependent PBE0, 6 runs (110 atoms): 584 to 987 s each on 16 vCPUs (AMD EPYC, Intel Xeon).", "melt and quench of the insulator on the channel with PET-MAD, 10 runs (287 atoms): 633 to 1,623 s each on 16 vCPUs (AMD EPYC, Intel Xeon).", "r²SCAN relaxation of the stack in the DFT code, 10 runs (377 atoms): 579 to 1,246 s each on 16 vCPUs (AMD EPYC)."]}